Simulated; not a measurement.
{"formula": "AgCdInSe3", "space_group": "Cm", "property": "point defect", "of": {"defect": "In on Cd's site"}, "method": {"name": "r²SCAN+rVV10 supercell at one k-point, searched from several starting structures in PBEsol, corrected for its size, and set against HSE06's band edges", "program": "VASP 6.6.1, with our DFT code for the band edges and the permittivity, and pydefect 0.10.1 for the correction", "known_error": "This sort of defect wasn't checked systematically, but donors' levels deeper than 0.1 eV were 0.4 eV from measured ones on average, and anion vacancies' 0.6 eV; formation energies were 0.5 eV off for Schottky and Frenkel pairs, nearly all in halides, and a like calculation of neutral oxygen vacancies was 0.8 eV off."}, "notes": ["The remaining notes are on the crystal's structure and ground state.", "r²SCAN+rVV10 puts Cu's and Ag's filled d levels too high, so such a compound's gap is typically 0.6 to 1.1 eV too narrow, and can close."], "caution": "Some of these results are doubtful; see the notes after them.", "values": {"host_band_gap_eV": 0.74, "stable_charges": [1, 0], "transition_levels": [{"charges": "+1/0", "above_valence_band_eV": 0.73, "below_conduction_band_eV": 0.01, "kind": "shallow donor"}], "formation_energy_with_fermi_level_at_valence_band_top_eV": {"+1": -0.38, "0": 0.35}, "formation_energy_with_fermi_level_in_mid_gap_eV": -0.01, "growth_for_these_energies": {"favours_the_defect": "most", "chemical_potentials_from_elements_at_0_K_eV": {"In": -1.1, "Cd": -1.01}, "in_equilibrium_with": ["the phases into which the crystal would decompose, in its place", "elemental Ag", "solid CdSe from the Materials Project", "solid AgInSe₂ from the Materials Project", "solid CdIn₂Se₄ from the Materials Project"]}, "opposite_growth": {"chemical_potentials_from_elements_at_0_K_eV": {"In": -1.73, "Cd": -1.4}, "in_equilibrium_with": ["the phases into which the crystal would decompose, in its place", "solid CdSe from the Materials Project", "solid AgInSe₂ from the Materials Project", "solid AgSe₂ (structure by analogy)", "solid Ag₂Se from the Materials Project"], "adds_to_formation_energy_eV": 0.23}}, "structure": {"cell": {"a": 14.222, "b": 4.262, "c": 6.125, "beta": 115.62}, "sites": [["Ag", "2a", 0, 0, 0], ["Cd", "2a", 0.3344, 0, 0.3319], ["In", "2a", 0.6626, 0, 0.6458], ["Se", "2a", 0.1652, 0, 0.9042], ["Se", "2a", 0.4988, 0, 0.2459], ["Se", "2a", 0.831, 0, 0.5826]], "relaxed_in": "r²SCAN+rVV10", "starting_structure": "a calculated one, made by putting other elements into a structure from the Materials Project or the Crystallography Open Database and relaxing it with the learned potential PET-OMat"}, "ground_state": {"method": "r²SCAN+rVV10", "program": "our DFT code", "energy_above_hull_meV_per_atom": 14, "magnetic_order": "none"}, "notes_on_the_results": {"notes": ["Charges from +1 to −1 were calculated, in a supercell of 48 atoms whose images lie 10.5 Å apart. There, at one mean-value k-point, away from Γ, VASP relaxed ten defect structures with PBEsol, and then, with r²SCAN+rVV10, the best at each charge that the defect held. A relaxation stops, often at its first step in the second functional, once it is predicted to gain under 4 meV more in the first or 8 meV in the second, and that gain is counted. One that runs out of steps may have up to 50 meV left. The size correction (after Kumagai and Oba) uses a static permittivity of 10.0 to 11.1 by axis, from our DFT code's perturbation theory with r²SCAN. That functional gives this crystal a direct gap of only 0.22 eV, so the permittivity is a rough one, from a coarse k-mesh that avoids the points of high symmetry.", "Aligned by the mean electrostatic potential, HSE06's valence-band top lies 0.35 eV below r²SCAN+rVV10's, and its conduction-band bottom 0.23 eV above r²SCAN+rVV10's, whose gap is 0.16 eV with the supercell's settings. Unless it is said below, a deep level stays put while those edges move, so its depth changes by that edge's shift.", "The level (+1/0) is shallow: no deeper state of its electron was found by a search that began in PBEsol, and a hydrogen-like model with a calculated band mass of 0.09 free-electron masses binds it by roughly 0.011 eV.", "At a charge of +1, it has 4 Se at 2.58 to 2.64 Å, where Cd had 4 Se at 2.61 to 2.68 Å.", "These energies put the crystal 14 meV per atom above its competing phases of other formulas, which is within the functional's error, so it is taken as level with them, which narrows the chemical potentials' range or fixes them.", "With the Fermi level at the valence-band top, the formation energy is 2.69 eV at a charge of −1. By these runs that charge is never stable, and in a larger cell the defect may not keep it.", "With the Fermi level less than 0.38 eV above the valence-band top its energy is below zero, so it would form until it had pushed the Fermi level back.", "With so narrow a gap in r²SCAN the bands are far from parabolic, so the band mass is rough, and so is a shallow level's depth. Only the nearest neighbours are listed, so longer bonds may be left out."]}, "run_times": {"this_property": ["Our DFT code, r²SCAN single point, 2 runs (6 atoms): 9 s (60 k-points) and 12 s (243 k-points) on 4 vCPUs.", "Our DFT code, r²SCAN single point with band energies, 4 runs (6 atoms, 135 k-points): from 10 s (bands at 5 k-points) to 32 s (bands at 205 k-points) on 4 vCPUs, summing to 80 s.", "Our DFT code, HSE06 single point with band energies, 2 runs (6 atoms, 135 k-points): 2.5 min (bands at 1 k-point) and 3.6 min (bands at 5 k-points) on 16 vCPUs (AMD EPYC).", "Our DFT code, HSE06 single point (6 atoms, 135 k-points): 2.6 min on 16 vCPUs (AMD EPYC).", "Our DFT code, r²SCAN DFPT permittivity and Born charges with their ground state (6 atoms, 48 k-points): 3.6 min on 4 vCPUs (AMD EPYC).", "Our DFT code, r²SCAN DFPT Γ-point phonons with their ground state (6 atoms, 48 k-points): 4.3 min on 16 vCPUs (AMD EPYC).", "pydefect, finite-size charge corrections, 12 runs: 2 to 3 s each on 4 vCPUs, summing to 30 s.", "Its runs, timed or not, include those on the perfect crystal, and any on an element, but not those behind its hull of competing phases."]}}